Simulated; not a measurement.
{"formula": "TiIr6Zn5", "space_group": "Immm", "property": "electric field gradients and quadrupole couplings", "method": {"name": "r²SCAN", "program": "dft", "known_error": "These runs use's own PAW data, which differ from the ground state's."}, "notes": ["The gradients are for atoms at rest. Vzz is the tensor's principal value of largest size. A coupling is the size of eQVzz/h, for the isotope's tabulated quadrupole moment Q (Stone, IAEA, INDC(NDS)-0833, 2021). A site's number counts its element's sites in the structure's order.", "Spin–orbit coupling is left out, which can move the gradients at and beside Ir. In our tests it moved some heavy elements' by next to nothing, and Bi's in Bi₂Se₃ by over half."], "caution": "Some of these results are doubtful; see the notes after them.", "values": {"sites": {"Ti": {"Vzz_1e21_V_per_m2": 0.42, "asymmetry": 0.39, "isotope": "49Ti", "quadrupole_coupling_size_MHz": 2.48, "highest_NQR_line_MHz": 0.523}, "Ir1": {"Vzz_1e21_V_per_m2": -4.61, "asymmetry": 0.55, "Vzz_axis": "along c", "isotope": "191Ir", "quadrupole_coupling_size_MHz": 91.0, "highest_NQR_line_MHz": 47.8}, "Ir2": {"Vzz_1e21_V_per_m2": 3.83, "asymmetry": 0.14, "Vzz_axis": "along its bonds to Ti and Zn", "isotope": "191Ir", "quadrupole_coupling_size_MHz": 75.6, "highest_NQR_line_MHz": 37.9}, "Zn1": {"Vzz_1e21_V_per_m2": 1.22, "asymmetry": 0.02, "isotope": "67Zn", "quadrupole_coupling_size_MHz": 3.59, "highest_NQR_line_MHz": 1.08}, "Zn2": {"Vzz_1e21_V_per_m2": 0.31, "asymmetry": 0.22, "isotope": "67Zn", "quadrupole_coupling_size_MHz": 0.922, "highest_NQR_line_MHz": 0.274}, "Zn3": {"Vzz_1e21_V_per_m2": -0.5, "asymmetry": 0.3, "isotope": "67Zn", "quadrupole_coupling_size_MHz": 1.47, "highest_NQR_line_MHz": 0.433}}}, "structure": {"cell": {"a": 4.263, "b": 6.035, "c": 12.769}, "sites": [["Ti", "2a", 0, 0, 0], ["Ir", "4h", 0, 0.2446, 0.5], ["Ir", "8l", 0, 0.2527, 0.1671], ["Zn", "2d", 0.5, 0, 0.5], ["Zn", "4i", 0, 0, 0.3312], ["Zn", "4j", 0.5, 0, 0.1633]], "relaxed_in": "r²SCAN", "starting_structure": "a calculated one from the Alexandria database"}, "ground_state": {"method": "r²SCAN", "program": "dft", "energy_above_hull_meV_per_atom": 39, "magnetic_order": "none"}, "notes_on_the_results": {"notes": ["By Löwdin's projections in the DFT code, Ir1's d orbitals hold 8.33 electrons, and dxy + dx²−y² − (dxz + dyz)/2 − dz² is −0.09, with z along the axis of Vzz; Ir2's d orbitals hold 8.37 electrons, and dxy + dx²−y² − (dxz + dyz)/2 − dz² is +0.07, with z along the axis of Vzz. These counts move charge from anions to cations, so they compare only between sites with like neighbours, and to about 0.03 electron. A positive imbalance makes Vzz more positive, but uneven p orbitals, which aren't counted, often outweigh it.", "The gradient at Ir1 and Ir2 is less sure than the known error says.", "At Ti, Zn1, Zn2 and Zn3, a coarser mesh of k-points may change the gradient by up to a quarter, or by 0.04 × 10²¹ V/m² where it is small."]}, "run_times": {"this_property": ["r²SCAN single point with electric field gradients (12 atoms, 1,125 k-points): 2.3 min on 4 vCPUs (Intel Xeon).", "r²SCAN single point with electric field gradients on a coarser k-mesh as a check (12 atoms, 540 k-points): 35 s on 4 vCPUs (Intel Xeon).", "r²SCAN single point (12 atoms, 540 k-points): 80 s on 4 vCPUs (Intel Xeon).", "Together these used 17 vCPU-minutes."]}}